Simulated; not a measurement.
{"formula": "BaGaSnH", "space_group": "P3m1", "property": "point defect", "of": {"defect": "Cr on Ga's site"}, "method": {"name": "HSE06 supercell at one k-point, with the atoms held where r²SCAN left them after a search in PBEsol, and corrected for its size", "program": "VASP 6.6.1, with our DFT code for the band gap and the permittivities, our DFT code for the step to the valence-band top, and pydefect 0.10.1 for the correction", "known_error": "Twelve levels of V to Ni in five semiconductors, none an oxide or halide, lay 0.2 eV too near the valence band on average and up to 0.75. Any check of this hybrid's levels against measurement, here or in the notes, used r²SCAN's step from the supercell's highest filled level to the valence-band top. None was repeated with the hybrid's own step, which is used here. That step is calculated in our DFT code, and is taken to be the same in VASP."}, "notes": ["Charges from +3 to −3 were calculated, in a supercell of 48 atoms whose images lie 10.6 Å apart. There, at one mean-value k-point, away from Γ, VASP relaxed 36 defect structures with PBEsol, and then, with r²SCAN, the best at each charge that the defect held. A relaxation stops, often at its first step in the second functional, once it is predicted to gain under 4 meV more in the first or 8 meV in the second, and that gain is counted. One that runs out of steps may have up to 50 meV left. The size correction (after Kumagai and Oba) uses a static permittivity of 16 to 22 by axis. Across a direct gap of only 0.55 eV that permittivity may be too large, and so the correction too small.", "Only the nearest neighbours are listed, so longer bonds may be left out.", "The remaining notes are on the crystal's structure and ground state.", "With spin–orbit coupling a gap in r²SCAN is usually too narrow, so it needn't be nearer the real one than the gap without."], "caution": "Some of these results are doubtful; see the notes after them.", "values": {"host_band_gap_eV": 0.82, "stable_charges": [0, -1, -2], "transition_levels": [{"charges": "0/-1", "above_valence_band_eV": null, "below_conduction_band_eV": null}, {"charges": "-1/-2", "above_valence_band_eV": 0.7, "below_conduction_band_eV": 0.12}]}, "structure": {"cell": {"a": 4.561, "c": 5.387}, "sites": [["Ba", "1a", 0, 0, 0], ["Ga", "1b", "1/3", "2/3", 0.4172], ["Sn", "1c", "2/3", "1/3", 0.5419], ["H", "1b", "1/3", "2/3", 0.0985]], "relaxed_in": "r²SCAN", "starting_structure": "a calculated one from the Materials Project"}, "ground_state": {"method": "r²SCAN", "program": "our DFT code", "energy_above_hull_meV_per_atom": 0, "magnetic_order": "none"}, "notes_on_the_results": {"notes": ["VASP then ran HSE06 on six of the defect's structures and on the perfect cell, with the atoms held. Those are the states that were stable in r²SCAN or might become so, with any other spin that lay lowest in PBEsol but that neither of the two could hold, and the hybrid hasn't tested any other charge. The valence-band top is the perfect cell's highest level, moved by HSE06's own step from its k-point to the true top, and the gap of 0.8 eV is HSE06's by our DFT code. These values leave out spin–orbit coupling, which narrows the ground state's gap by 0.13 eV. The step from the perfect cell's highest filled level to the valence-band top is 0.60 eV, by two HSE06 runs in our DFT code on r²SCAN's structures: the perfect supercell at its one k-point, and the crystal's own cell on a k-mesh. Having only one k-point shifts that level, usually downwards through the exact exchange, and counting the step from it cancels that error.", "A carrier is widely spread in the hybrid. In so small a cell its exchange with itself and the size correction then make its level too deep, so that isn't settled. In our tests such acceptors came out 0.15 to 0.35 eV deeper than measured.", "As the Fermi level rises through the gap, the defect's charge goes from 0 to −1, then −2. (0/−1) isn't settled, and came out 0.02 eV above the valence-band top and 0.80 eV below the conduction-band bottom. (−1/−2) lies 0.70 eV above the valence-band top and 0.12 eV below the conduction-band bottom. No positive state was found to be stable in the gap (though the crossing (+1/0) lies only 0.33 eV inside the valence band).", "Counting from the valence-band top, the study from r²SCAN's energies, in the same gap, has (0/−1) at 0.04 eV; (−1/−2) at 0.77 eV.", "At a charge of 0, with three unpaired electrons and 85% of the atoms' spin on one Cr, it has 1 H at 1.70 Å, where Ga had 1 H at 1.72 Å. At a charge of −1, with four unpaired electrons and 92% of the atoms' spin on one Cr, it has 1 H at 1.71 Å, where Ga had 1 H at 1.72 Å. At a charge of −2, with five unpaired electrons and 92% of the atoms' spin on one Cr, it has 1 H at 1.84 Å and 1 Sn at 2.74 Å, where Ga had 1 H at 1.72 Å and 1 Sn at 2.72 Å.", "In HSE06 some of the charge is in a band at a charge of +3 and −3, so those are left out.", "At a charge of 0 a carrier has a wide orbital, which in so small a cell gains up to 0.11 eV too much by exchange with itself, so it may be bound that much less.", "Where Cr has a partly filled d or f shell, its levels are less sure, since its structures and spins come from semilocal functionals, and a hybrid too can misplace such a shell. That near the conduction-band bottom, and at so high a charge, (−1/−2) may not lie in the gap at all, given the error of the correction for the cell's size.", "The remaining notes are on the crystal's structure and ground state.", "At its size, the gap in r²SCAN is typically 20 to 40% too narrow, by our tests, and can be under half the real one."]}, "run_times": {"this_property": ["Our DFT code, r²SCAN single point (4 atoms, 5×5×5 k-mesh): 6 s on 4 vCPUs (Intel Xeon).", "Our DFT code, HSE06 single point (4 atoms, 144 k-points): 18 s on 16 vCPUs (Intel Xeon).", "Our DFT code, r²SCAN single point with band energies (4 atoms, 243 k-points, bands at 4 k-points): 8 s on 4 vCPUs (Intel Xeon).", "Our DFT code, r²SCAN DFPT Γ-point phonons, permittivity and Born charges with their ground state (4 atoms, 448 k-points, 1,183-point k-mesh for the density and further k-points of its own for the field's response): 34 s on 16 vCPUs (AMD EPYC).", "pydefect, finite-size charge corrections, 45 runs: 2 to 4 s each on 4 vCPUs, summing to 1.7 min.", "Our DFT code, HSE06 single point of the perfect supercell for the step to the valence-band top (48 atoms, 1 k-point): 30 s on 16 vCPUs (Intel Xeon).", "Our DFT code, HSE06 single point with band edges for the step to the valence-band top (4 atoms, 245 k-points): 20 s on 16 vCPUs (Intel Xeon).", "Its runs, timed or not, include those on the perfect crystal, and the semilocal search for the defect's structures."]}}